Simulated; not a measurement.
{"fragment": "Rh(CO)2", "formula": "RhC2O2", "covered_by": "Al*, 12 in the cell, or 11.9 a nm²", "face": "RhAl(110)", "about": "Part of a network of reactions for the thermal atomic layer deposition of RhAl on itself. The slab was cut from the crystal at rev-vdW-DF2's lattice (a = 2.990 Å), and is 6.4 Å thick, with its lowest 50% of atoms held and Al and Rh outermost. In rev-vdW-DF2 it had the lowest surface energy of 8 endings of 5 low-index faces that aren't polar, each in its smallest cell, at chemical potentials midway between those of the film's equilibria with its two neighbouring solids. In rev-vdW-DF2's tests of this slab with Cl, CO and an adatom, a finer k-mesh than the energies' moved an energy of adsorption by up to 0.04 eV (2.3%), a wider cell (where the site was the same) by 0.009 eV (0.5%), and more held layers by 0.06 eV (3.7%), where the percentages are of those energies' mean size.", "method": "Plane-wave PAW DFT in our DFT code. rev-vdW-DF2 made the structures and vibrations, from starts that learned potentials proposed, and r²SCAN+rVV10, optB88-vdW and RPBE are single points on those structures. optB88-vdW is close kin to rev-vdW-DF2, so their agreement shows little. RPBE has no dispersion, so it binds large fragments too weakly, to the slab and to each other. A star marks what is adsorbed. Energies are electronic, with no zero-point energy unless they say so. PET-MAD ran with D3 dispersion. The slab is Al32Rh32, with its lowest 32 atoms held, in a cell of 1.01 nm² by 25 Å, with a dipole correction. Its k-mesh is 2×2 shifted for structures and 3×3 for energies, which are extrapolated from a Gaussian smearing of 0.2 eV. Each energy had a search for lower electronic states. rev-vdW-DF2's also tested for a magnet, and the other methods have spin only where it found one. In a bond or a structure the slab's atoms are marked (s) and the layer's (l), and z is from the slab's highest atom under the layer alone. Atoms count as bonded within 1.22 times the sum of their covalent radii plus 0.1 Å, and hollows of different stacking aren't told apart. Wavenumbers are with the slab held still, so by the reduced mass the stretch of a bond to one of its atoms is too low, by up to about half where that atom is much the lighter. The layer is held still too, so the stretch of a heavy atom's bond to one of its light atoms can be several times too low. The layer serves as the surface. Its atoms stay near their places in the lowest arrangement found in which all touch the slab, and none of the slab's moves by over about 1.8 Å. Each energy is taken against that layer alone. Whatever the equation names is added to the whole layer. Whether such a layer would form, or last at a process's temperature, isn't tested here.", "the_layer_alone_in_rev-vdW-DF2": {"copies_by_their_bonds": {"Al to 2 Al and 2 Rh": 8, "Al to 2 Al": 4}, "contacts_of_bonding_length_between_copies": {"Al–Al": 20}}, "known_errors": ["Against 9 binding energies of H, O and small molecules on Ru, Rh and Ir, derived from measurements, the mean absolute error was 0.33 eV (29% of the mean size) in rev-vdW-DF2, 0.49 (43%) in r²SCAN+rVV10, 0.33 (29%) in optB88-vdW and 0.29 (25%) in RPBE. In rev-vdW-DF2, all of them were too strong. RPBE's error is mostly that of NH₃ and two alkanes, which it binds too weakly or not at all. In rev-vdW-DF2, 7 differences between them of over 0.2 eV (0.61 on average) were 25% off, and 100% had the right sign. So rev-vdW-DF2 missed our pass mark (0.2 eV and 25%, with differences under 50% off and 85% right in sign). Trends between faces are barely tested. No measured case had a halogen, a precursor or a large ligand, or was on Mo or a compound.", "In all 26 whole reactions that were checked against tabulated enthalpies (of metal halides, carbonyls and RuO₄), all four methods put the way from the gaseous precursor to the film too far uphill, by a mean 1.6 to 1.9 eV a molecule (47% to 57% of the mean size). Their spread doesn't show this error, and how it's shared among the steps is unknown.", "That check is of clean faces. Among spectators only two values were checked, water's binding among O on Ru and CO's barrier to burning among O on Rh (with 0.44 of a layer, against the measured 0.5), and the mean absolute error was 0.18 eV (20% of the mean size) in rev-vdW-DF2, 0.33 (37%) in r²SCAN+rVV10, 0.18 (21%) in optB88-vdW and 0.27 (30%) in RPBE. These are too few for a pass.", "A lower arrangement may exist. A fragment that is no step's reactant has seldom had such a start.", "Of 161 random states and tops on covered faces, a search twice as long from another seed found one lower by over 0.1 eV for 29 (18%), by 1.12 eV at most, and only a higher one for 25. It found one for 1 of the 2 that had none.", "In 14 random cases with no spin in the narrower cells, VASP's r²SCAN+rVV10 gave the saddles' heights over their two ends within 0.008 eV of this program's on average (1.0% of their mean size), and 0.04 eV at worst."], "search": "The learned potential PET-MAD relaxed 112 starts, and then 96 changes to the lowest. Another learned potential relaxed the lowest again, with more starts. DFT relaxed 5 of the proposed structures.", "reaction": "Rh(solid) + 2 CH4(g) + 2 H2O(g) → Rh(CO)2* + 6 H2(g)", "its_energy_eV": {"covered": {"rev-vdW-DF2": 2.02, "r²SCAN+rVV10": 2.52, "optB88-vdW": 1.73, "RPBE": 2.27, "range": "0.79 eV, 37% of their mean size (0.79 eV without RPBE)", "signs": "agree"}, "clean": {"rev-vdW-DF2": 2.24, "r²SCAN+rVV10": 2.59, "optB88-vdW": 2.07, "RPBE": 2.83}}, "rise_from_the_clean_face_eV": {"rev-vdW-DF2": -0.21, "r²SCAN+rVV10": -0.07, "optB88-vdW": -0.33, "RPBE": -0.56, "range": "0.49 eV, 168% of their mean size (0.26 eV without RPBE)", "signs": "agree"}, "in_rev-vdW-DF2": {"bonded": "Rh to 4 Al", "bonded_on_the_clean_face": "Rh to 2 Al and 2 Rh; C to 1 Rh (×2)", "bonds_to_the_slab_Å": {"Rh1–Al(l)": [2.49, 2.49, 2.52, 2.52]}, "own_bonds_Å": {"Rh1–C2": 1.93, "C2–O3": 1.15, "Rh1–C4": 1.93, "C4–O5": 1.15}, "bader_charge_e": -2.18, "bader_charges_e": {"Rh1": -1.79, "C2": 0.93, "O3": -1.12, "C4": 0.92, "O5": -1.12}, "work_function_eV": {"the_layer_alone": 4.58, "with_it": 4.92}, "wavenumbers_cm-1": "36 42 45 65 101 132 159 358 370 425 428 428 463 1973 2002", "structure_Å": "Rh1 0.00 0.00 3.99; C2 -0.89 -1.27 5.13; O3 -1.44 -2.04 5.79; C4 0.89 1.27 5.13; O5 1.44 2.04 5.79; Al(l) 1.87 -1.32 2.95; Al(l) 0.86 1.22 2.00; Al(l) -1.87 1.32 2.95; Al(l) -0.86 -1.22 2.00"}, "run_times": ["a search for a fragment's layers with the learned potential PET-MAD (84 atoms): 952 s on 16 vCPUs (AMD EPYC).", "anneals by molecular dynamics, and relaxations with a learned potential, and not DFT (76 atoms): 121 s on one shared H100.", "relaxations with a learned potential, and not DFT, 2 runs (76 to 81 atoms): 1 to 47 s each on one shared H100.", "rev-vdW-DF2 relaxation of a slab in our DFT code, 10 runs (76 to 81 atoms): 30 to 270 s each on 16 vCPUs (AMD EPYC, Intel Xeon).", "rev-vdW-DF2 single point on a slab in our DFT code, with a search for lower electronic states, 5 runs (76 to 81 atoms): 47 to 539 s each on 16 vCPUs (AMD EPYC, Intel Xeon).", "a search for a fragment's poses with the learned potential PET-MAD (81 atoms): 869 s on 16 vCPUs (AMD EPYC).", "r²SCAN+rVV10 single point on a slab in our DFT code, with a search for lower electronic states, 2 runs (76 to 81 atoms): 81 to 213 s each on 16 vCPUs (AMD EPYC).", "optB88-vdW single point on a slab in our DFT code, with a search for lower electronic states, 2 runs (76 to 81 atoms): 60 to 110 s each on 16 vCPUs (AMD EPYC, Intel Xeon).", "RPBE single point on a slab in our DFT code, with a search for lower electronic states, 2 runs (76 to 81 atoms): 22 to 29 s each on 16 vCPUs (AMD EPYC).", "rev-vdW-DF2 force constants of an adsorbate by finite differences in our DFT code (81 atoms): 354 s on 16 vCPUs (AMD EPYC)."]}